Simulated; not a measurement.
{"formula": "K3Na3CdBr8", "space_group": "R-3m", "property": "effective masses", "method": {"name": "r²SCAN+rVV10 without spin–orbit coupling or phonons, as the bare bands' conductivity masses, averaged over each edge's carriers at 300 K", "program": "The DFT code and BoltzTraP2 26.3.1", "known_error": "We have no test on bands as narrow as its holes', whose masses depend strongly on the functional, and whose real carriers often hop as small polarons, while in our tests the electrons' masses of 12 semiconductors were 8% off HSE06's."}, "notes": ["A carrier's mass is the harmonic mean over directions.", "The distance to the next band is the least at one k-point, among the states within 0.1 eV of the edge.", "Coordinates of k are in the reciprocal axes of the conventional cell.", "The remaining notes are on the crystal's structure and ground state.", "The gap of a halide in r²SCAN+rVV10 is typically 25 to 35% too narrow, by our tests."], "caution": "Some of these results are doubtful; see the notes after them.", "structure": {"cell": {"a": 8.537, "c": 22.303}, "sites": [["K", "9d", 0.5, 0, 0.5], ["Na", "9e", 0.5, 0, 0], ["Cd", "3a", 0, 0, 0], ["Br", "6c", 0, 0, 0.2593], ["Br", "18h", 0.158, 0.842, 0.0702]], "relaxed_in": "r²SCAN+rVV10", "starting_structure": "a calculated one from the Alexandria database"}, "values": {"electron_mass_mₑ": 0.48, "electron_masses_by_direction_mₑ": {"in the ab plane": 0.46, "along c": 0.52}, "electron_density_of_states_mass_mₑ": 0.47, "effective_density_of_conduction_states_at_300_K_per_cm3": 8e+18, "conduction_bottom_at": "Γ", "distance_to_the_next_conduction_band_eV": 1.69, "hole_mass_mₑ": 4.1, "hole_masses_by_direction_mₑ": {"in the ab plane": 3.2, "along c": 8.4}, "hole_density_of_states_mass_mₑ": 9.4, "effective_density_of_valence_states_at_300_K_per_cm3": 7.2e+20, "valence_top_at": "zone-boundary point k = (0, 0.5, 1)", "distance_to_the_next_valence_band_eV": 0.0}, "ground_state": {"method": "r²SCAN+rVV10", "program": "dft", "energy_above_hull_meV_per_atom": 22, "magnetic_order": "none"}, "notes_on_the_results": {"notes": ["With spin–orbit coupling the valence top is at Γ, so the holes' masses may differ from these."]}, "run_times": {"this_property": ["r²SCAN+rVV10 single point with band energies, 5 runs (15 atoms, 25 k-points): from 7 s (bands at 19 k-points) to 43 s (bands at 165 k-points) on 16 vCPUs (AMD EPYC), summing to 1.9 min.", "BoltzTraP2, band interpolation and Boltzmann transport (15 atoms, 11 bands, 280 irreducible k-points): 5 s on 4 vCPUs (AMD EPYC).", "Together these used 31 vCPU-minutes."]}}